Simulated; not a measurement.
{"material": "amorphous SiO₂/largely crystalline HfO₂ with an oxide layer of 50% Dy and 50% Nd", "family": "dipole layers between amorphous silica and largely crystalline hafnia", "design": {"dopant": "Dy", "codopant": "Nd", "share": 50}, "added_cations_1e14_per_cm2": {"Dy": 3.63, "Nd": 3.63}, "method": "Learned potentials made this structure. NEP89 quenched the two films, and PET-MAD relaxed them, and then, with every mass set to 25 u, melted the middle of the stack at 5000 K, held it at 3200 K for 4.5 ps, cooled it to 1400 K in 9 ps and then to 100 K, and relaxed it. r²SCAN in our DFT code at 500 eV (PAW, Γ point, dipole correction) then relaxed it for up to 12 steps, towards 0.12 eV/Å. Atoms tagged 0 stayed where the potentials put them, and those tagged 2 moved as one body. The undoped stacks' and crystalline oxides' values were calculated beforehand in our DFT code, with the same PAW files. A threshold shift is the vacuum step of a blank, which is the same stack with a layer of HfO₂, less this stack's. The learned potential is poor for open 4f shells, so it melted Y in place of Dy, and only the DFT relaxation tells the two apart. There Dy is trivalent, with its 4f electrons held in the core, so their levels are left out of the gap. The learned potential is poor for open 4f shells, so it melted La in place of Nd, and only the DFT relaxation tells the two apart. There Nd is trivalent, with its 4f electrons held in the core, so their levels are left out of the gap.", "check_against_measurements": "This method missed its check: for six elements, differences between mean shifts were 0.32 V off, where 0.25 was allowed and predicting no change gives 0.44. That supports a large change's direction, and not its size. The other quantities are unchecked. Measured with Dy alone, in other stacks: about −0.25 V from a 1 nm cap, of which an unknown share reached the interface (Van Elshocht et al., Journal of Vacuum Science and Technology B 27, 209, 2009). No measured shift was compared for Nd.", "limits": "There is no silicon channel, gate metal or fixed charge, and the layer was put at the interface by hand. The potentials have no explicit long-range electrostatics. PET-MAD's energies favour large dipoles more than r²SCAN's do, so it probably exaggerates differences between layers. The slab's free faces can set its gap. The melt's height is fixed by an assumed volume for each oxide, which the added thickness mostly repeats.", "note": "This is one small glass. Its step scatters from glass to glass by 0.6 to 1.2 V, depending on the layer, so only the mean of many is a prediction. A state's shares are as our DFT code divides it among the atoms, and another division would give other shares.", "caution": "Some of these results are doubtful; see the notes after them.", "zero_of_the_shifts": "The blank only adds HfO₂ to HfO₂, which should shift nothing, yet its vacuum step lies 0.26 ± 0.05 V from that of the stack with no layer, for an unknown cause. So the zero of these shifts is unsure by about that much, and those from the blank were mostly more negative than the measured ones.", "threshold_shift_of_all_cells_V": {"mean": -0.592, "standard_error": 0.069, "cells": 128, "mean_from_the_stack_with_no_layer": -0.327}, "r2SCAN": {"vacuum_step_hafnia_less_silica_eV": -0.414, "slab_gap_eV": 3.71, "highest_filled_state_shares": {"O": 0.95, "Si": 0.0, "Hf": 0.04, "Nd": 0.0, "Dy": 0.0}, "lowest_empty_state_shares": {"O": 0.36, "Si": 0.0, "Hf": 0.12, "Nd": 0.52, "Dy": 0.0}, "threshold_shift_V": -1.41, "largest_force_left_eV_per_angstrom": 0.075, "dopants": {"Dy": {"effective_coordination_number": 5.15, "oxygen_bond_angstrom": 2.257, "share_of_its_oxygens_on_Si": 0.5, "share_of_its_oxygens_on_Hf": 0.5}, "Nd": {"effective_coordination_number": 5.18, "oxygen_bond_angstrom": 2.428, "share_of_its_oxygens_on_Si": 0.25, "share_of_its_oxygens_on_Hf": 0.8}}, "Si_O_Si_bridges": 43, "oxygens_on_one_Si": 10, "O_O_bonds": 0}, "structure_from_the_learned_potentials": {"cell_angstrom": [10.5, 10.5, 29.0], "elements": "O Si O O O O O O Si Si O O O Si O O O Si O O Si O O O Si Si O Si Si Si Si O O O O O O Si Si O Si O Si O O O O O Si Si O O O Si O O O Si O O Si O Si O O Si Si O O O O O Hf O O O Hf O O O O O O O O O Hf O Hf O O O O O O O Hf O O O O O Hf O Hf O O O Hf O Hf Hf Hf O O O Hf O Hf Hf O O O Hf Hf O Hf O Hf O O Hf O O O Hf O Hf Hf Hf O Hf O O Nd O O O O Nd O O Dy O O O Dy Dy O Nd Nd O Dy O", "tags": "11000011000111110101000110110001100010001001010111000100100101010110100021211122221122221212212211122111121222221212111121122122212211111212211111111111111111111111", "positions_angstrom": [[5.674, 2.256, 12.702], [0.861, 1.08, 9.215], [7.84, 9.416, 5.599], [8.157, 5.403, 7.388], [1.144, 0.239, 5.846], [3.814, 4.537, 5.586], [6.745, 9.084, 10.356], [6.713, 0.934, 9.634], [5.002, 1.686, 6.121], [2.759, 5.348, 6.549], [5.724, 2.92, 5.376], [3.458, 1.705, 11.312], [4.344, 10.199, 9.774], [3.207, 0.142, 10.88], [8.508, 5.178, 12.505], [3.596, 6.591, 12.372], [7.448, 3.324, 8.897], [9.744, 5.132, 11.395], [1.737, 1.59, 7.968], [10.237, 9.062, 12.723], [8.158, 5.497, 5.761], [0.932, 2.723, 5.648], [3.029, 6.828, 5.968], [9.246, 4.905, 9.851], [9.763, 7.985, 11.643], [9.995, 9.21, 8.651], [9.732, 8.766, 10.188], [0.096, 2.426, 11.783], [6.322, 9.556, 6.165], [4.019, 7.942, 6.583], [8.679, 4.283, 8.439], [5.006, 5.817, 10.026], [0.01, 6.573, 11.473], [1.177, 5.092, 6.448], [6.14, 9.698, 7.783], [0.122, 8.522, 5.603], [3.142, 9.826, 12.244], [4.744, 5.787, 8.445], [5.435, 4.437, 5.83], [9.903, 0.354, 8.701], [4.714, 5.68, 11.622], [5.652, 0.36, 5.505], [0.051, 3.935, 6.226], [4.118, 4.214, 11.978], [9.838, 3.474, 7.62], [5.255, 3.036, 10.073], [8.956, 8.503, 7.639], [1.763, 0.054, 10.094], [3.33, 6.517, 13.981], [6.2, 2.342, 8.999], [4.578, 7.365, 8.02], [5.369, 8.294, 5.751], [9.338, 4.465, 5.272], [7.539, 6.491, 12.89], [8.583, 6.984, 5.361], [2.973, 9.179, 6.492], [0.483, 2.269, 10.201], [1.333, 9.26, 6.45], [5.412, 1.902, 7.667], [0.283, 4.055, 11.988], [9.041, 8.372, 6.017], [7.525, 1.339, 15.536], [1.845, 1.586, 6.348], [8.205, 7.701, 12.012], [5.596, 4.886, 7.392], [4.661, 2.747, 11.557], [5.898, 9.95, 9.366], [3.397, 1.702, 5.939], [3.219, 0.816, 17.776], [3.217, 5.222, 8.132], [0.969, 8.95, 8.006], [6.674, 5.241, 5.131], [6.42, 7.692, 23.442], [2.532, 0.714, 15.034], [10.376, 5.953, 23.816], [9.165, 7.665, 18.258], [0.301, 6.868, 18.982], [7.59, 6.974, 14.43], [2.318, 9.449, 23.863], [5.123, 9.441, 23.812], [2.637, 4.194, 22.039], [10.417, 4.205, 21.852], [10.061, 0.27, 15.635], [3.343, 5.278, 17.25], [2.319, 5.944, 23.857], [7.893, 0.695, 22.051], [6.419, 0.692, 23.439], [7.565, 9.446, 23.869], [10.226, 3.882, 19.626], [10.424, 0.696, 21.855], [6.1, 8.54, 19.171], [10.369, 2.456, 23.806], [2.642, 0.694, 22.048], [7.374, 8.795, 16.636], [5.174, 7.686, 21.854], [7.895, 7.699, 22.058], [5.771, 7.745, 15.896], [0.991, 2.204, 19.815], [8.627, 0.584, 18.176], [5.166, 4.191, 21.846], [2.313, 2.448, 23.858], [2.902, 7.97, 14.53], [2.659, 0.857, 19.598], [9.124, 3.63, 17.902], [9.24, 1.972, 16.51], [10.425, 7.71, 21.863], [2.149, 7.613, 18.624], [7.889, 4.2, 22.046], [3.757, 5.943, 22.329], [7.56, 2.446, 23.857], [9.007, 5.949, 22.342], [1.169, 4.198, 23.436], [2.233, 7.13, 16.525], [5.172, 0.688, 21.851], [5.753, 9.357, 14.732], [5.122, 5.937, 23.808], [7.871, 9.078, 18.549], [3.813, 2.568, 20.114], [4.214, 7.937, 19.245], [1.496, 0.27, 16.754], [5.118, 2.444, 23.805], [0.808, 2.203, 16.794], [4.198, 7.977, 17.165], [1.175, 7.699, 23.446], [1.17, 0.698, 23.44], [3.552, 9.588, 20.177], [3.758, 9.445, 22.334], [7.565, 5.942, 23.867], [9.002, 2.449, 22.332], [4.02, 6.012, 20.07], [10.375, 9.457, 23.827], [3.753, 2.445, 22.328], [5.304, 3.806, 18.24], [4.038, 3.103, 15.334], [9.016, 9.534, 20.259], [5.167, 4.515, 16.196], [9.446, 5.692, 20.081], [6.415, 4.193, 23.434], [9.936, 0.714, 19.727], [9.011, 9.449, 22.346], [2.643, 7.697, 22.051], [3.334, 4.488, 19.038], [8.817, 2.445, 20.263], [1.394, 4.963, 19.291], [6.32, 2.987, 19.957], [6.461, 6.085, 16.913], [6.118, 6.016, 12.333], [9.51, 3.334, 15.026], [0.478, 6.22, 17.079], [1.658, 3.176, 14.794], [0.946, 1.68, 12.913], [2.177, 5.589, 14.658], [8.159, 0.042, 11.207], [7.547, 0.35, 13.119], [4.71, 6.168, 14.853], [9.002, 2.117, 11.816], [7.759, 2.651, 13.683], [8.177, 9.78, 14.826], [6.845, 4.043, 15.24], [8.578, 5.452, 16.292], [4.897, 0.927, 14.653], [1.314, 8.868, 16.177], [1.619, 9.71, 13.748], [0.986, 10.353, 18.798]]}, "structure_after_r2SCAN": {"cell_angstrom": [10.5, 10.5, 29.0], "elements": "O Si O O O O O O Si Si O O O Si O O O Si O O Si O O O Si Si O Si Si Si Si O O O O O O Si Si O Si O Si O O O O O Si Si O O O Si O O O Si O O Si O Si O O Si Si O O O O O Hf O O O Hf O O O O O O O O O Hf O Hf O O O O O O O Hf O O O O O Hf O Hf O O O Hf O Hf Hf Hf O O O Hf O Hf Hf O O O Hf Hf O Hf O Hf O O Hf O O O Hf O Hf Hf Hf O Hf O O Nd O O O O Nd O O Dy O O O Dy Dy O Nd Nd O Dy O", "tags": "11000011000111110101000110110001100010001001010111000100100101010110100021211122221122221212212211122111121222221212111121122122212211111212211111111111111111111111", "positions_angstrom": [[5.478, 2.195, 12.512], [0.852, 1.071, 9.208], [7.84, 9.416, 5.599], [8.157, 5.403, 7.388], [1.144, 0.239, 5.846], [3.814, 4.537, 5.586], [6.753, 9.076, 10.302], [6.654, 0.947, 9.653], [5.002, 1.686, 6.121], [2.759, 5.348, 6.549], [5.724, 2.92, 5.376], [3.309, 1.75, 11.054], [4.304, 10.148, 9.766], [3.153, 0.147, 10.827], [8.416, 5.011, 12.432], [3.47, 6.593, 12.159], [7.448, 3.324, 8.897], [9.705, 5.082, 11.399], [1.737, 1.59, 7.968], [9.847, 9.083, 12.619], [8.158, 5.497, 5.761], [0.932, 2.723, 5.648], [3.029, 6.828, 5.968], [9.263, 4.909, 9.831], [9.556, 7.897, 11.572], [9.995, 9.21, 8.651], [9.687, 8.68, 10.135], [0.039, 2.393, 11.743], [6.322, 9.556, 6.165], [4.019, 7.942, 6.583], [8.679, 4.283, 8.439], [5.054, 5.822, 9.997], [-0.068, 6.547, 11.55], [1.177, 5.092, 6.448], [6.14, 9.698, 7.783], [0.122, 8.522, 5.603], [3.148, 9.991, 12.29], [4.744, 5.787, 8.445], [5.435, 4.437, 5.83], [9.903, 0.354, 8.701], [4.612, 5.636, 11.541], [5.652, 0.36, 5.505], [0.051, 3.935, 6.226], [3.919, 4.203, 11.826], [9.838, 3.474, 7.62], [5.193, 3.107, 9.968], [8.956, 8.503, 7.639], [1.694, -0.019, 10.086], [3.091, 6.396, 13.741], [6.19, 2.356, 8.99], [4.578, 7.365, 8.02], [5.369, 8.294, 5.751], [9.338, 4.465, 5.272], [7.432, 6.305, 12.802], [8.583, 6.984, 5.361], [2.973, 9.179, 6.492], [0.467, 2.267, 10.169], [1.333, 9.26, 6.45], [5.412, 1.902, 7.667], [0.252, 4.008, 11.971], [9.041, 8.372, 6.017], [7.348, 1.202, 15.327], [1.845, 1.586, 6.348], [8.024, 7.461, 11.813], [5.596, 4.886, 7.392], [4.504, 2.769, 11.392], [5.872, 9.954, 9.362], [3.397, 1.702, 5.939], [2.963, 0.512, 17.573], [3.217, 5.222, 8.132], [0.969, 8.95, 8.006], [6.674, 5.241, 5.131], [6.113, 7.306, 23.144], [2.327, 0.504, 14.881], [10.07, 5.567, 23.518], [8.76, 7.183, 17.929], [-0.022, 6.511, 18.7], [7.523, 6.826, 14.314], [2.011, 9.063, 23.565], [4.816, 9.055, 23.514], [2.33, 3.808, 21.741], [10.111, 3.819, 21.555], [9.89, 0.119, 15.319], [3.007, 4.956, 16.93], [2.012, 5.557, 23.559], [7.586, 0.309, 21.754], [6.112, 0.306, 23.141], [7.258, 9.06, 23.571], [9.929, 3.53, 19.372], [10.117, 0.31, 21.558], [5.781, 8.194, 18.852], [10.062, 2.07, 23.509], [2.336, 0.308, 21.75], [7.103, 8.63, 16.388], [4.867, 7.3, 21.556], [7.589, 7.313, 21.76], [5.49, 7.572, 15.712], [0.682, 1.858, 19.569], [8.414, 0.223, 17.866], [4.859, 3.805, 21.548], [2.006, 2.062, 23.56], [2.608, 7.833, 14.264], [2.372, 0.499, 19.37], [8.801, 3.392, 17.658], [9.043, 1.796, 16.272], [10.119, 7.324, 21.565], [1.811, 7.29, 18.352], [7.583, 3.814, 21.748], [3.45, 5.557, 22.031], [7.253, 2.059, 23.56], [8.701, 5.563, 22.044], [0.862, 3.812, 23.138], [1.91, 6.899, 16.247], [4.865, 0.302, 21.553], [5.522, 9.153, 14.49], [4.815, 5.551, 23.51], [7.584, 8.695, 18.294], [3.537, 2.216, 19.831], [3.898, 7.572, 18.966], [1.244, 0.037, 16.549], [4.811, 2.058, 23.507], [0.615, 1.996, 16.637], [3.846, 7.719, 16.902], [0.868, 7.313, 23.148], [0.863, 0.312, 23.143], [3.257, 9.21, 19.897], [3.452, 9.058, 22.037], [7.258, 5.556, 23.569], [8.696, 2.063, 22.035], [3.679, 5.632, 19.757], [10.068, 9.071, 23.529], [3.446, 2.059, 22.03], [4.999, 3.54, 17.946], [3.851, 2.868, 15.006], [8.761, 9.13, 19.951], [4.914, 4.302, 15.931], [9.149, 5.348, 19.832], [6.108, 3.807, 23.136], [9.641, 0.349, 19.439], [8.705, 9.063, 22.049], [2.337, 7.311, 21.753], [3.016, 4.123, 18.699], [8.485, 2.074, 19.961], [1.062, 4.636, 18.959], [5.994, 2.701, 19.693], [6.14, 5.908, 16.703], [5.987, 5.818, 12.339], [9.32, 3.188, 14.853], [0.174, 5.954, 16.759], [1.513, 3.007, 14.717], [0.894, 1.607, 12.835], [1.946, 5.421, 14.362], [8.179, 0.012, 11.153], [7.258, 0.274, 12.922], [4.445, 6.016, 14.627], [8.956, 2.057, 11.76], [7.539, 2.538, 13.547], [7.915, 9.649, 14.628], [6.628, 3.935, 15.015], [8.299, 5.265, 16.138], [4.554, 0.627, 14.099], [0.999, 8.652, 15.888], [1.338, 9.594, 13.622], [0.724, 10.021, 18.539]]}, "notes_on_the_results": {"known_limit": "Where our DFT code holds a lanthanide's 4f shell in the core, it uses pslibrary's PAW files with an added f projector. That projector was set by agreement with VASP, so a repeat in VASP isn't wholly independent. "}, "run_times": ["melt and quench of 2 cells with the learned potential PET-MAD, 64 runs (164 atoms): 3,372 to 6,911 s each on 4 vCPUs (AMD EPYC).", "r²SCAN relaxation in our DFT code, 128 runs (164 atoms): 130 to 1,704 s each on 16 vCPUs (AMD EPYC, Intel Xeon).", "HSE06 single point in our DFT code, 4 runs (164 atoms): 450 to 790 s each on 16 vCPUs (AMD EPYC)."]}